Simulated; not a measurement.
{"formula": "La2Pd4Zn3", "space_group": "Cmce", "property": "electric field gradients and quadrupole couplings", "method": {"name": "r²SCAN", "program": "our DFT code", "known_error": "In our tests on 74 crystals, 83 quadrupole couplings of various elements lay typically 10% from the measured ones, and within 25% four times in five, though small ones can be far off."}, "notes": ["The gradients are for atoms at rest. Vzz is the tensor's principal value of largest size. A coupling is the size of eQVzz/h, for the isotope's tabulated quadrupole moment Q (Stone, IAEA, INDC(NDS)-0833, 2021). A site's number counts its element's sites in the structure's order."], "caution": "Some of these results are doubtful; see the notes after them.", "values": {"sites": {"La": {"Vzz_1e21_V_per_m2": -3.37, "asymmetry": 0.89, "Vzz_axis": "at 80° to its shortest bond (to Pd)", "isotope": "139La", "quadrupole_coupling_size_MHz": 16.8, "highest_NQR_line_MHz": 3.29}, "Pd1": {"Vzz_1e21_V_per_m2": 15.8, "asymmetry": 0.28, "isotope": "105Pd", "quadrupole_coupling_size_MHz": 252, "highest_NQR_line_MHz": 74.4}, "Pd2": {"Vzz_1e21_V_per_m2": -9.1, "asymmetry": 0.71, "isotope": "105Pd", "quadrupole_coupling_size_MHz": 145, "highest_NQR_line_MHz": 40.3}, "Zn1": {"Vzz_1e21_V_per_m2": -5.91, "asymmetry": 0.21, "isotope": "67Zn", "quadrupole_coupling_size_MHz": 17.4, "highest_NQR_line_MHz": 5.19}, "Zn2": {"Vzz_1e21_V_per_m2": 1.75, "asymmetry": 0.07, "isotope": "67Zn", "quadrupole_coupling_size_MHz": 5.15, "highest_NQR_line_MHz": 1.54}}}, "structure": {"cell": {"a": 5.629, "b": 15.951, "c": 7.577}, "sites": [["La", "8f", 0, 0.1145, 0.4242], ["Pd", "8e", 0.25, 0.4356, 0.25], ["Pd", "8f", 0, 0.177, 0.0199], ["Zn", "4a", 0, 0, 0], ["Zn", "8e", 0.25, 0.2719, 0.25]], "relaxed_in": "r²SCAN", "starting_structure": "a calculated one from the Alexandria database"}, "ground_state": {"method": "r²SCAN", "program": "our DFT code", "energy_above_hull_meV_per_atom": 6, "magnetic_order": "none"}, "notes_on_the_results": {"notes": ["The gradient at Pd1 and Pd2 is what is left of large parts that cancel. In our repeats of gradients over 0.3 × 10²¹ V/m² that passed our other checks, our DFT code's and VASP's sizes differed by over a quarter at 3 of 36 sites of Pd and 12 of 55 of Pt.", "At Pd1, Pd2, Zn1 and Zn2, a coarser mesh of k-points may change the gradient by up to a quarter, or by 0.04 × 10²¹ V/m² where it is small.", "Where the asymmetry is near 1, Vzz's sign and axis say little."]}, "run_times": {"this_property": ["Our DFT code, r²SCAN single point with electric field gradients, 2 runs (18 atoms): 25 s (576 k-points) and 45 s (320 k-points) on 16 vCPUs."]}}